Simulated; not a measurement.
{"formula": "MgNiTiO(PO4)2", "space_group": "Pnma", "property": "band gap", "method": {"name": "HSE06, without phonons or spin–orbit coupling", "program": "dft", "known_error": "In our tests on 44 magnetic insulators of 3d metals, HSE06 missed the measured gap, mostly an edge of absorption, by 0.7 eV on average, and was usually too wide."}, "notes": ["The least direct gap is taken within one spin.", "HSE06's band edges were sought on its k-mesh, at points where the ground state's bands lie at or near their edges, and where its own levels pointed to a narrower gap. So a place that symmetry doesn't fix is usually taken from those bands, and is only rough.", "Excitations within a partly filled d shell can absorb light far below this gap.", "Coordinates of k are in the reciprocal axes of the conventional cell.", "The remaining notes are on the crystal's structure and ground state.", "r²SCAN+U can choose the wrong magnetic order, or give one to a crystal that really has none."], "caution": "The crystal's structure or ground state is in some doubt; see the notes after the results.", "values": {"band_gap_eV": 4.54, "gap_type": "indirect", "valence_top_at": "Γ", "conduction_bottom_at": "near k = (0, 0.3, 0)", "least_direct_gap_eV": 4.59, "least_direct_gap_at": "Γ", "sizes_of_the_largest_moments_within_atomic_spheres_μB": {"Ni": 1.73}}, "structure": {"cell": {"a": 14.089, "b": 6.283, "c": 7.351}, "sites": [["Mg", "4c", 0.1905, 0.25, 0.0444], ["Ni", "4a", 0, 0, 0], ["Ti", "4c", 0.1181, 0.25, 0.6424], ["P", "4c", 0.3086, 0.25, 0.6229], ["P", "4c", 0.4287, 0.25, 0.142], ["O", "4c", 0.0058, 0.25, 0.5052], ["O", "4c", 0.0683, 0.25, 0.8689], ["O", "4c", 0.2328, 0.25, 0.4717], ["O", "4c", 0.2461, 0.25, 0.7967], ["O", "4c", 0.4759, 0.25, 0.3288], ["O", "8d", 0.1329, 0.5433, 0.1162], ["O", "8d", 0.1368, 0.5581, 0.6191]], "relaxed_in": "r²SCAN+U (U = 2.4 eV on Ni and 1.4 eV on Ti)", "starting_structure": "a calculated one from the Materials Project"}, "ground_state": {"method": "r²SCAN+U", "program": "dft", "energy_above_hull_meV_per_atom": 37, "band_gap_eV": 3.42, "magnetic_order": "ferromagnetic", "kind_of_order_is_decided_in_this_method": false}, "notes_on_the_results": {"notes": ["Both edges belong to the majority spin.", "The remaining notes are on the crystal's structure and ground state.", "The crystal's relaxation moved far from the starting structure.", "The magnetic order is undecided, since the lowest states are too close to rank with confidence."]}, "run_times": {"this_property": ["HSE06 single point with band energies (56 atoms, 8 k-points, bands at 5 k-points, spin-polarised): 66 s on 32 vCPUs (AMD EPYC)."]}}